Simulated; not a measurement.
{"material": "ZnO with Mg on 66.7% of the cation sites, as a (0001) film at 0% biaxial strain", "series": ["ZnO with n Mg on cation sites, in a cell of 48 formula units, as a film at 0% strain: the number n changes", "ZnO with 32 Mg on cation sites, in a cell of 48 formula units, as a film: the strain changes"], "method": "Plane-wave PAW DFT in our DFT code, with static nuclei, in a neutral periodic cell of 48 formula units, Mg32Zn16O48. Structures were searched with the learned potential PET-MAD, which also proposed the steps, and relaxed on r²SCAN+rVV10's forces at the k-point (¼, ¼, ¼). Values in r²SCAN, PBEsol and LDA are each relaxed again in that functional, on its own lattice, and HSE06's are single points on the r²SCAN+rVV10 structures. Energies, gaps and charges are taken on four k-points that include Γ, after a search for lower electronic states, which also tries spin in the main method, and in the others if the gap is narrow. A gap is between the last filled and the first empty level there, a defect's included. The smooth cutoff is centred at 570 eV, or 510 eV in HSE06. The film is a bulk cell with no surfaces, whose plane is held at this strain from the same composition's stress-free wurtzite phase (positive is tensile). Its height is free. The cations are in one fixed quasi-random arrangement. Coordinations are Hoppe's effective ones, with their weighted bond lengths. The layered structure is the wurtzite's own cell, relaxed with each column's mean buckling held at zero, so it needn't be a minimum. Two cells' levels are lined up by the mean electrostatic potential at their O atoms. There is no vibrational, surface or interface energy.", "known_errors": ["The checks against measurements give mean differences, for r²SCAN+rVV10 unless another method is named. Our marks were set beforehand. A value's is in brackets, and changes between compositions or stresses have to be within 50% of their size, with 80% going the right way.", "The lattice constant a, against AlScN and GaScN films: 0.8% off on 13 values (mark 1%); the changes are 31% off; 9 of 9 go the right way. This met our marks.", "The ratio c/a, against AlScN, AlBN, GaScN and ZnMgO films: 0.9% off on 20 values (mark 1.5%); the changes are 33% off; 12 of 12 go the right way. This met our marks.", "The HSE06 gap, against AlScN, AlBN, AlYN and ZnMgO films: 12% off on 13 values (mark 10%); the changes are 39% off; 7 of 8 go the right way. This missed our marks.", "The dopant's share past which rock salt is lower than wurtzite, against where it first appears in films: 33% off on 4 values (mark 25%). This missed our marks. It's 49% against 35 to 40% in AlScN, 37% against 58% in ZnMgO, and 19% against 30% in AlCrN.", "Other dopants weren't checked, nor the effects of vacancies or strain.", "VASP's r²SCAN+rVV10 differs by 1% on 7 energies (of 339 meV per formula unit on average).", "In undoped crystals, on 33 energies (of 350 meV per formula unit on average), the differences from the RPA are 3% for r²SCAN+rVV10, 5% for r²SCAN, 9% for PBEsol, 6% for LDA and 4% for HSE06.", "A doped cell's stress-free phases are searched twice, the second time harder. So a lower form may remain.", "Another quasi-random arrangement of the dopants changed 36 energies between phases by 5% on average, and 27 meV per formula unit at most."], "energy_over_the_wurtzite_phase_meV_per_formula_unit": {"layered hexagonal (held flat)": {"r²SCAN+rVV10": 134.8, "r²SCAN": 144.3, "PBEsol": 136.1, "LDA": 135.3, "HSE06": 169.7, "methods_agree_on_the_sign": "yes"}}, "lowest_of_these": {"r²SCAN+rVV10": "wurtzite", "r²SCAN": "wurtzite", "PBEsol": "wurtzite", "LDA": "wurtzite", "HSE06": "wurtzite"}, "changes": {"from": "ZnO with Mg on 66.7% of the cation sites, stress-free", "the layered hexagonal (held flat) phase's energy over the wurtzite phase's, in meV per formula unit": {"r²SCAN+rVV10": 167.3, "r²SCAN": 165.6, "PBEsol": 156.3, "LDA": 169.5, "HSE06": 177.3, "methods_agree_on_the_sign": "yes"}, "the wurtzite phase's gap, in eV": {"r²SCAN+rVV10": -0.01, "r²SCAN": 0.0, "PBEsol": 0.0, "LDA": 0.0, "HSE06": 0.0, "methods_agree_on_the_sign": "too close to tell"}, "the wurtzite phase's last filled and first empty levels, in eV": {"HSE06": [0.0, 0.0]}}, "phases": {"wurtzite": {"search": "PET-MAD relaxed 17 starts, of which 17 kept this phase, and r²SCAN+rVV10 refined 1.", "r²SCAN+rVV10": {"a_A": 3.257, "c_A": 5.102, "c_over_a": 1.566, "mean_u": 0.3881, "least_and_most_buckling_of_a_column_A": [0.56, 0.58], "volume_per_cation_site_A3": 23.44, "by_element": {"Mg": {"coordination": 4.0, "bond_A": 1.965, "bader_charge_e": 1.73}, "Zn": {"coordination": 4.0, "bond_A": 1.976, "bader_charge_e": 1.26}, "O": {"coordination": 4.0, "bond_A": 1.969, "bader_charge_e": -1.58}}, "mean_stress_in_the_plane_GPa": 0.0}, "r²SCAN": {"a_A": 3.263, "c_A": 5.12}, "PBEsol": {"a_A": 3.267, "c_A": 5.124}, "LDA": {"a_A": 3.229, "c_A": 5.059}, "gap_eV": {"r²SCAN+rVV10": 2.92, "r²SCAN": 2.96, "PBEsol": 2.29, "LDA": 2.44, "HSE06": 4.13}}, "layered hexagonal (held flat)": {"r²SCAN+rVV10": {"a_A": 3.257, "c_A": 4.49, "c_over_a": 1.378, "mean_u": 0.5, "least_and_most_buckling_of_a_column_A": [0.0, 0.0], "volume_per_cation_site_A3": 20.63, "by_element": {"Mg": {"coordination": 4.0, "bond_A": 1.925, "bader_charge_e": 1.73}, "Zn": {"coordination": 3.5, "bond_A": 1.91, "bader_charge_e": 1.29}, "O": {"coordination": 3.8, "bond_A": 1.921, "bader_charge_e": -1.58}}, "mean_stress_in_the_plane_GPa": -23.3}, "r²SCAN": {"a_A": 3.263, "c_A": 4.515}, "PBEsol": {"a_A": 3.267, "c_A": 4.53}, "LDA": {"a_A": 3.229, "c_A": 4.453}, "gap_eV": {"r²SCAN+rVV10": 3.11, "r²SCAN": 3.15, "PBEsol": 2.46, "LDA": 2.62, "HSE06": 4.37}, "last_filled_and_first_empty_levels'_shifts_from_the_wurtzite_phase_eV": {"HSE06": [0.43, 0.66]}}}, "r²SCAN+rVV10_structure_of_the_wurtzite_phase": {"cell_A": [[9.772, 0.0, 0.0], [0.0, 11.284, 0.0], [0.0, 0.0, 10.205]], "fractional_positions": {"Mg": "0.9988 0.9996 0.0004; 0.9994 0.1674 0.2493; 0.1670 0.4168 0.2478; 0.0002 0.0008 0.5006; 0.9991 0.1689 0.7493; 0.9996 0.5000 0.9983; 0.1663 0.7497 0.9999; 0.1657 0.9158 0.2511; 0.9993 0.4981 0.5004; 0.1658 0.7501 0.4998; 0.1655 0.9173 0.7507; 0.3335 0.9995 0.0006; 0.5007 0.2507 0.9993; 0.3346 0.1673 0.2498; 0.5000 0.4154 0.2500; 0.3326 0.0010 0.5004; 0.3330 0.1667 0.7494; 0.5020 0.4173 0.7505; 0.3346 0.5007 0.0007; 0.4987 0.7509 0.9998; 0.3333 0.6662 0.2517; 0.3327 0.4986 0.5005; 0.5018 0.7491 0.5004; 0.3325 0.6657 0.7506; 0.4993 0.9171 0.7491; 0.6674 0.9976 0.9981; 0.6661 0.1657 0.2484; 0.8334 0.4166 0.2473; 0.8352 0.7502 0.9970; 0.6683 0.6685 0.2486; 0.6687 0.4994 0.4985; 0.8344 0.9176 0.7480", "Zn": "0.1674 0.2492 0.0007; 0.1663 0.2525 0.4994; 0.1683 0.4159 0.7520; 0.9999 0.6663 0.2498; 0.0012 0.6662 0.7502; 0.5006 0.2508 0.5018; 0.5002 0.9164 0.2512; 0.8331 0.2492 0.0007; 0.6658 0.0007 0.5011; 0.8326 0.2514 0.4991; 0.6670 0.1673 0.7507; 0.8315 0.4178 0.7517; 0.6649 0.5001 0.0024; 0.8333 0.9161 0.2512; 0.8322 0.7478 0.5001; 0.6661 0.6660 0.7517", "O": "0.0005 0.0007 0.1942; 0.1670 0.2496 0.1954; 0.9998 0.1666 0.4431; 0.1663 0.4184 0.4412; 0.0002 0.0018 0.6940; 0.1667 0.2499 0.6941; 0.0001 0.1660 0.9429; 0.1675 0.4172 0.9469; 0.0000 0.4991 0.1918; 0.1679 0.7500 0.1941; 0.0002 0.6651 0.4449; 0.1663 0.9169 0.4447; 0.0005 0.4988 0.6941; 0.1676 0.7509 0.6937; 0.0009 0.6660 0.9443; 0.1662 0.9167 0.9449; 0.3321 0.0003 0.1948; 0.5004 0.2498 0.1922; 0.3336 0.1670 0.4437; 0.5004 0.4175 0.4441; 0.3324 0.0002 0.6941; 0.4996 0.2508 0.6967; 0.3348 0.1660 0.9433; 0.4994 0.4167 0.9434; 0.3343 0.5000 0.1943; 0.4996 0.7492 0.1938; 0.3335 0.6662 0.4457; 0.4988 0.9163 0.4468; 0.3350 0.4997 0.6942; 0.4988 0.7500 0.6942; 0.3329 0.6667 0.9442; 0.4994 0.9166 0.9423; 0.6667 0.9994 0.1918; 0.8328 0.2497 0.1950; 0.6662 0.1666 0.4418; 0.8339 0.4173 0.4406; 0.6666 0.9999 0.6960; 0.8327 0.2513 0.6936; 0.6661 0.1652 0.9460; 0.8325 0.4169 0.9460; 0.6661 0.5007 0.1974; 0.8341 0.7504 0.1906; 0.6661 0.6657 0.4415; 0.8335 0.9164 0.4465; 0.6664 0.5005 0.6914; 0.8332 0.7500 0.6955; 0.6664 0.6675 0.9469; 0.8341 0.9162 0.9411"}}, "run_times": ["one phase's search with PET-MAD, and its r²SCAN+rVV10 relaxations in our DFT code (96 atoms): 117 s on 4 vCPUs (AMD EPYC).", "one phase's search with PET-MAD, and its r²SCAN+rVV10 relaxations in our DFT code (96 atoms): 112 s on 8 vCPUs (AMD EPYC).", "one phase's r²SCAN+rVV10 relaxations in our DFT code as a clamped film, with starts and steps from PET-MAD (96 atoms): 103 s on 8 vCPUs (AMD EPYC).", "one route's r²SCAN+rVV10 relaxations and elastic bands in our DFT code, with starts and steps from PET-MAD (96 atoms): 465 s on 8 vCPUs (AMD EPYC).", "r²SCAN+rVV10 single points in our DFT code, with a search for lower electronic states and Bader charges (96 atoms): 713 s on 8 vCPUs (Intel Xeon).", "the phases, bands and saddle relaxed again in r²SCAN, in our DFT code, with steps from PET-MAD (96 atoms): 971 s on 8 vCPUs (Intel Xeon).", "r²SCAN single points in our DFT code, with a search for lower electronic states (96 atoms): 184 s on 8 vCPUs (Intel Xeon).", "the phases, bands and saddle relaxed again in PBEsol, in our DFT code, with steps from PET-MAD (96 atoms): 382 s on 8 vCPUs (AMD EPYC).", "PBEsol single points in our DFT code, with a search for lower electronic states (96 atoms): 108 s on 8 vCPUs (Intel Xeon).", "the phases, bands and saddle relaxed again in LDA, in our DFT code, with steps from PET-MAD (96 atoms): 287 s on 8 vCPUs (AMD EPYC).", "LDA single points in our DFT code, with a search for lower electronic states (96 atoms): 55 s on 8 vCPUs (Intel Xeon).", "HSE06 single points in our DFT code, with a search for lower electronic states (96 atoms): 851 s on 16 vCPUs (AMD EPYC)."]}